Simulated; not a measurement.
{"property": "capture of carriers at a defect's level", "host": "silicon", "formula": "Si", "space_group": "Fd-3m", "defect": "Pt on a site of Si next to an interstitial Na", "symbol": "Pt_Si–Na_i", "level": "(+2/+1)", "series": ["Capture at the levels of Pt_Si–Na_i in silicon", "Capture at the (+2/+1) level of Pt_Si in silicon, alone and with a neighbouring defect", "Capture at the (+2/+1) level of Na_i in silicon, alone and with a neighbouring defect"], "method": "Every value is calculated by DFT, and not measured, in our plane-wave PAW DFT code. Each is under its method's name: the screened hybrid HSE06; DD-r²SCAN, which is r²SCAN with a share of 1/ε∞ = 0.089 of unscreened exact exchange; the middle-range hybrid HISS; or plain r²SCAN, whose gap is too narrow. The cell has 216 sites, on r²SCAN's lattice, with a shifted 2×2×2 k-mesh and smooth cutoffs centred on 330 eV (HSE06 and HISS) and 570 eV (DD-r²SCAN and r²SCAN). Each charge's start came from a search of many sites, shapes and spins in r²SCAN and HSE06, on an earlier build. HSE06 relaxed those starts. To find two states that a downhill path joins, one charge's structure is then given the other charge and relaxed. Each method relaxed both states at those spins, and followed each along the line through the minima, with closed shells kept unpolarised. Lower electronic states were searched for at both minima's structures, and not at the other points. The points take a looser SCF tolerance than the default, which moved a test's energy by under 0.2 meV. Where the carrier leaves its orbital on the defect, the difference of the two curves is extended as a straight line. Levels have Kumagai and Oba's correction (Phys. Rev. B 89, 195205), and count from that method's own band edges. Cross-sections follow Alkauskas, Yan and Van de Walle (Phys. Rev. B 90, 075202), on each method's anharmonic curves. All take HSE06's electron–phonon coupling with the bands within 26 meV of the edge, uncorrected for the cell's charge, and a point charge's Sommerfeld factor at HSE06's harmonic mean mass. That analysis is by our own code. There is no spin–orbit coupling, dispersion term, vibrational entropy or narrowing of the gap by vibrations.", "lab_check": {"result": "This kind missed most of the marks that were set before it was compared with measurements. Only its levels passed. The figures are HSE06's, mostly for Si, Ge and GaN, and no gate oxide or silicon nitride was checked.", "levels": "Passed in HSE06 and DD-r²SCAN, and missed in the other two. 55 of 57 were found, and missed by 0.13 eV on average (10% of the gap), and by up to 0.67. DD-r²SCAN's missed by 0.13, HISS's by 0.18 and r²SCAN's by 0.28. Differences within a host missed by 0.14 eV, which is 90% of their mean size, though those over 0.2 eV had the right sign in 93% of pairs. The only three in oxides (Ga₂O₃ and ZnO) were all about 0.4 eV too shallow (34 to 71% of their depth). HSE06's gaps of GaN and AlN are 8% too narrow, and the other hybrids' 5 to 16% too wide. Oxides' gaps may be further off.", "relaxation_energies": "Missed. 20 were too large by 0.17 eV on average (53% of the measured mean), as an offset and not a factor, and the other hybrids' were larger still. In GaN about 0.07 eV of that comes from how the measured ones are defined. Changes within a host were good to 28%, and those over 0.1 eV had the right sign in 96% of pairs. Ten phonon energies were 37% too low, largely as they leave out the ions beyond the cell.", "light": "Missed. All 16 energies were too low, by 0.45 eV on average (17%; DD-r²SCAN's missed by 12% and HISS's by 11%) and by up to 1.3 in ZnO, though changes over 0.2 eV within a host all had the right sign. Ten widths in GaN were within 11% on average, but their order was unreliable.", "cross_sections": "Missed badly. 30 of 44 got a value. The 16 that release under three times their relaxation energy were off by a median factor of 10, and by up to 10⁵. The other 14 were off by a median factor of about 6,000, and by up to 10¹⁰ or more, nearly all too low, as were all 7 at attractive centres.", "barriers": "Missed. The cross-sections' own had a value for only 11, which missed by 0.02 eV on average, or as much as their size. Of the 16 classical barriers on the curves, 8 were under 0.1 eV, and the rest were 0.12 to 2.3 eV. So a high barrier or a small cross-section here doesn't show that the real capture is slow."}, "known_error": "A random sample, of 69 levels of 25 defects, was repeated in HSE06 in a cell about twice as large, at one k-point. In gaps over 2 eV the levels moved by 0.3% of the gap on average, the relaxation energies by 1.5% of their mean and the barriers by 5% of theirs. In narrower gaps those were 1.3%, 7% and 27%, the last mostly in a few cases. Cross-sections typically moved under twofold, but at worst by over 10⁵ (in Ge). By the later, fuller set of those repeats, about one in nine distances between the minima, and one in seven Huang–Rhys factors, moved by 10% or more. Searching 26 crossings in all coordinates changed their barriers by about 20% of their mean, and lowered 5 by over 0.1 eV. In a small cell, VASP's HSE06 repeated 172 sums of the two relaxation energies to 0.3% of their mean in the wider gaps, and to 0.5% in the narrower. In one more it ended in another electronic state, and was 55% higher. A barrier that rests on an extended curve is rough. Searching 61 defects again, with three times the random moves, found a lower state at 7 of their 183 stable charges (4%).", "definitions": "Q is the mass-weighted distance along the straight line from the higher charge's minimum (x = 0) to the lower's (x = 1). A charge's relaxation energy is its energy at the other's structure above its own minimum. Its phonon energy is from the cell's curvature along Q about that minimum, and its Huang–Rhys factor counts the phonons in its relaxation. A barrier on the curves is the least classical energy at which the two states meet, with the carrier at its band's edge. Tunnelling or a crossing off the line can make a real activation energy far lower, and a repulsive centre's field adds to it. Marcus's is (released − λ)²/4λ, for the mean relaxation energy λ, where the two are within twofold. A capture is inverted if it releases more than the final charge's relaxation energy. Light's energies are vertical ones, between the level and that band's edge. They're given where they lie in the gap and both charges keep the carrier on the defect, and don't show that it glows. A width is at half height, for a Gaussian. It takes one vibration along the line for all those in the cell, and so is narrower than they would give wherever soft and stiff ones both take part. A cross-section is for direct capture by many phonons alone, into one final structure, and is the coefficient over √(3kT/m), with the density-of-states mass. It leaves out capture through excited or hydrogen-like states, other vibrations, Auger capture and light, so a real one can be far larger. The carrier is taken to be in its band, though many oxides trap holes by themselves. A host's atom between the sites, with an empty site beside it, has sometimes just swung aside by about 1 Å, with its bonds whole. A small v is a vacancy.", "notes_with_values_in_HSE06_unless_they_name_another_method": ["Some of these results are doubtful; see the notes after them."], "band_gap_eV": {"HSE06": 1.14, "DD-r²SCAN": 1.15, "HISS": 1.42, "r²SCAN": 0.77}, "level_above_valence_band_eV": {"HSE06": 0.0, "DD-r²SCAN": 0.03, "HISS": 0.1, "r²SCAN": -0.09}, "distance_between_the_minima_u½Å": {"HSE06": 2.34, "DD-r²SCAN": 2.14, "HISS": 2.67, "r²SCAN": 2.02}, "longest_move_of_an_atom_Å": {"HSE06": 0.15, "DD-r²SCAN": 0.14, "HISS": 0.17, "r²SCAN": 0.13}, "states": [{"charge": 2, "net_spin_μB": 1, "structure_in_HSE06": "One Pt lies on a 4-fold site of Si, with 4 Si at 2.36 to 2.42 Å and 1 Na at 2.71 Å. One Na lies between the sites, with 9 Si at 2.50 to 2.79 Å and 1 Pt at 2.71 Å. Those two atoms are 2.71 Å apart.", "relaxation_energy_eV": {"HSE06": 0.13, "DD-r²SCAN": 0.13, "HISS": 0.17, "r²SCAN": 0.1}, "phonon_energy_meV": {"HSE06": 14, "DD-r²SCAN": 14, "HISS": 14, "r²SCAN": 13}, "Huang_Rhys_factor": {"HSE06": 9.9, "DD-r²SCAN": 8.8, "HISS": 12.0, "r²SCAN": 7.4}}, {"charge": 1, "net_spin_μB": 0, "structure_in_HSE06": "One Pt lies on a 4-fold site of Si, with 4 Si at 2.34 to 2.40 Å and 1 Na at 2.68 Å. One Na lies between the sites, with 9 Si at 2.51 to 2.81 Å and 1 Pt at 2.68 Å. Those two atoms are 2.68 Å apart.", "relaxation_energy_eV": {"HSE06": 0.15, "DD-r²SCAN": 0.14, "HISS": 0.17, "r²SCAN": 0.12}, "phonon_energy_meV": {"HSE06": 19, "DD-r²SCAN": 19, "HISS": 18, "r²SCAN": 19}, "Huang_Rhys_factor": {"HSE06": 8.0, "DD-r²SCAN": 7.0, "HISS": 9.5, "r²SCAN": 6.5}}], "electron_capture": {"reaction": "Pt_Si–Na_i(+2) + e⁻ → Pt_Si–Na_i(+1)", "centre": "attractive", "energy_released_eV": {"HSE06": 1.14, "DD-r²SCAN": 1.12, "HISS": 1.32, "r²SCAN": 0.87}, "barrier_on_the_curves_eV": {"HSE06": "not found, as the level stops moving", "DD-r²SCAN": "not found, as the level stops moving", "HISS": "not found, as the level stops moving", "r²SCAN": "not found, as the level stops moving"}, "Marcus's_barrier_eV": {"HSE06": 1.74, "DD-r²SCAN": 1.86, "HISS": 1.97, "r²SCAN": 1.32}, "emitted_light_eV": {"HSE06": 0.99, "DD-r²SCAN": 0.98, "HISS": 1.16, "r²SCAN": 0.75}, "no_cross_section": "The curves give none."}, "hole_capture": {"reaction": "Pt_Si–Na_i(+1) + h⁺ → Pt_Si–Na_i(+2)", "centre": "repulsive", "energy_released_eV": {"HSE06": 0.0, "DD-r²SCAN": 0.03, "HISS": 0.1, "r²SCAN": -0.09}, "barrier_rests_on_an_extended_curve_in": "r²SCAN", "barrier_on_the_curves_eV": {"HSE06": 0.04, "DD-r²SCAN": 0.02, "HISS": 0.01, "r²SCAN": 0.1}, "Marcus's_barrier_eV": {"HSE06": 0.04, "DD-r²SCAN": 0.02, "HISS": 0.01, "r²SCAN": 0.1}, "absorbed_light_that_frees_the_carrier_eV": {"HSE06": 0.15, "DD-r²SCAN": 0.17, "HISS": 0.26}, "doubts_on_the_cross_section": "The coupling was taken at a minimum beyond the stretch over which the curves follow one orbital, so it may be another orbital's.", "direct_multiphonon_cross_section_at_300_K_cm²": {"HSE06": 6e-17, "DD-r²SCAN": 1.6e-16, "HISS": 4.6e-16}, "its_range_among_the_hybrids_in_decades": 0.9, "in_HSE06": {"coupling_eV_per_u½Å": 0.017, "coupling_taken_at": "Pt_Si–Na_i(+2)", "Sommerfeld_factor_at_300_K": 0.042, "coefficient_at_300_K_cm³_per_s": 9.4e-10, "cross_section_cm²": {"150 K": 8.6e-18, "450 K": 1.2e-16}, "its_activation_energy_near_300_K_eV": 0.05}}, "agreement_between_methods": {"the_level_lies": {"outside the gap": "HSE06 and r²SCAN", "in the gap's lower half": "DD-r²SCAN and HISS"}, "the_electron's_capture_is": {"inverted": "HSE06, DD-r²SCAN, HISS and r²SCAN"}, "the_hole's_capture_is": {"not inverted": "HSE06, DD-r²SCAN, HISS and r²SCAN"}, "range_of_λ_among_the_hybrids_as_percent_of_its_mean": 26}, "atoms_in_HSE06": {"orbital_that_takes_the_carrier": "By Löwdin's projections at x = 0.5 and one k-point, which can make like atoms differ, it has 21% on Si4 (mostly p), 16% on Si3 (mostly p) and 14% on Pt1 (mostly d), and 11% on the half of the atoms that is furthest from the defect.", "bonds_and_near_distances_that_change_most_Å_from_+2_to_+1": ["Si9–Si3 2.468 → 2.533", "Si4–Si7 2.467 → 2.531", "Si4–Si10 2.467 → 2.417", "Si9–Na1 2.776 → 2.729", "Si7–Na1 2.775 → 2.732", "Si3–Si8 2.468 → 2.425"], "columns": "atom | place at x = 0, in Å from the defect's middle | move to x = 1, in Å | moments at x = 0 and 1, in μB", "nearest_atoms": ["Na1 | 1.35 0.00 0.00 | -0.03 0.00 0.00 | 0.01 0.00", "Pt1 | -1.35 0.00 0.00 | -0.01 0.00 0.02 | 0.22 0.00", "Si1 | -2.72 -1.36 -1.36 | 0.05 -0.10 0.08 | 0.03 0.00", "Si2 | -2.72 1.36 1.36 | 0.04 0.11 -0.09 | 0.03 0.00", "Si3 | -0.13 1.48 -1.48 | -0.06 0.08 0.11 | 0.13 0.00", "Si4 | -0.13 -1.48 1.48 | -0.04 -0.10 -0.11 | 0.13 0.00", "Si5 | 2.81 1.44 1.44 | -0.02 -0.01 0.00 | 0.00 0.00", "Si6 | 2.81 -1.44 -1.44 | -0.02 0.01 0.00 | 0.00 0.00", "Si7 | 1.36 0.00 2.77 | -0.06 -0.03 -0.04 | 0.01 0.00", "Si8 | 1.36 2.78 0.00 | 0.01 0.03 0.00 | 0.01 0.00", "Si9 | 1.36 0.00 -2.78 | -0.06 0.03 0.04 | 0.01 0.00", "Si10 | 1.36 -2.77 0.00 | 0.03 -0.04 0.00 | 0.01 0.00", "Si11 | 4.14 0.00 0.00 | -0.02 0.00 0.00 | 0.00 0.00"]}, "curves_in_HSE06": {"columns": "x | Q in u½Å | the cell's energy in eV above its own minimum, of Pt_Si–Na_i(+2) | of Pt_Si–Na_i(+1). Brackets mark a point that the curve leaves out, as one charge's electrons are changing their state there or before it, and a dash one that wasn't obtained.", "points": ["-3.25 | -7.61 | 2.599 | –", "-2.47 | -5.79 | 1.407 | –", "-1.75 | -4.09 | 0.633 | (0.637)", "-1.12 | -2.62 | 0.223 | (0.285)", "0.00 | 0.00 | 0.000 | (0.151)", "0.25 | 0.59 | 0.007 | 0.107", "0.50 | 1.17 | 0.029 | 0.053", "0.75 | 1.76 | 0.071 | 0.014", "1.00 | 2.34 | 0.135 | 0.000", "1.80 | 4.21 | (0.478) | 0.157", "2.55 | 5.97 | (0.979) | 0.604", "3.36 | 7.86 | – | 1.393", "4.23 | 9.89 | – | 2.585"]}, "repeats": {"HSE06_in_64_sites_at_one_k_point": {"note": "An atom ended 0.3 Å from its start.", "level_above_valence_band_eV": -0.28, "distance_u½Å": 2.2, "relaxation_energies_eV": [0.15, 0.16], "barriers_eV": {"electron": "over 2.5", "hole": 0.31}, "sum_of_that_cell's_own_two_relaxation_energies_at_those_structures_eV": {"HSE06 in our DFT code": 0.312, "HSE06 in VASP 6.6.1, at 600 eV": 0.314}}}, "host_crystal": {"primitive_cell_Å": ["0.0000 2.7221 -2.7221", "-2.7221 -2.7221 0.0000", "0.0000 2.7221 2.7221"], "supercell_matrix": [[-3, -6, -3], [-3, 0, 3], [-3, 0, -3]], "nearest_image_Å": 16.3, "means_over_directions_in_HSE06": {"optical_permittivity": 11.22, "static_permittivity": 11.2}, "masses_of_one_band_and_valley_in_HSE06": {"electron": {"density_of_states": 0.32, "harmonic_mean": 0.26}, "hole": {"density_of_states": 0.57, "harmonic_mean": 0.22}}}, "notes_on_the_results": {"notes_with_values_in_HSE06_unless_they_name_another_method": ["In the search for starts Pt_Si–Na_i(+1) had another spin within 0.1 eV, so its spin is undecided.", "In the search for starts this pair at +2 lay above its separated parts at every Fermi level, so there it isn't bound, and would last only while they can't move.", "In HSE06 and r²SCAN the level lies outside the gap, so one of the two charges would give up its carrier to a band.", "In HSE06, DD-r²SCAN, HISS and r²SCAN the level stops moving along the line before it reaches the conduction band. An excited state, which an extended curve may follow, or other motions could still take it there, so this doesn't show that electrons are captured slowly.", "In HSE06, DD-r²SCAN, HISS and r²SCAN the curves leave out one or more points at or between the minima, from where the energy or slope breaks from their trend, so barriers beyond that are less sure."]}, "run_times": ["HSE06 relaxation and search for lower electronic states in our DFT code, 3 runs (217 atoms): 46 to 53 s each on one H200.", "HSE06 in our DFT code: both charges' relaxations, the points of both curves, and the searches for lower electronic states, 2 runs (65 to 217 atoms): 70 to 412 s each on one H200.", "HSE06 relaxation of the perfect supercell, and band edges in the primitive cell, in our DFT code (216 atoms): 14 s on one H100.", "HSE06 electron–phonon couplings with the band edges in our DFT code (217 atoms): 231 s on one H200.", "DD-r²SCAN in our DFT code: both charges' relaxations, the points of both curves, and the searches for lower electronic states (217 atoms): 1,042 s on one H200.", "DD-r²SCAN relaxation of the perfect supercell, and band edges in the primitive cell, in our DFT code (216 atoms): 26 s on one H200.", "HISS in our DFT code: both charges' relaxations, the points of both curves, and the searches for lower electronic states (217 atoms): 441 s on one H200.", "HISS relaxation of the perfect supercell, and band edges in the primitive cell, in our DFT code (216 atoms): 37 s on one H200.", "r²SCAN in our DFT code: both charges' relaxations, the points of both curves, and the searches for lower electronic states (217 atoms): 4,869 s on 32 vCPUs (Intel Xeon).", "r²SCAN relaxation of the perfect supercell, and band edges in the primitive cell, in our DFT code (216 atoms): 57 s on 32 vCPUs (AMD EPYC).", "HSE06 relaxation of the perfect supercell, and band edges in the primitive cell, in our DFT code (64 atoms): 10 s on one H200."]}